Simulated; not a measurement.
{"formula": "Y2Ir2Si", "space_group": "C2/c", "property": "Mössbauer parameters", "of": {"nucleus": "193Ir"}, "method": {"name": "r²SCAN", "program": "dft", "known_error": "These runs use's own PAW data, which differ from the ground state's."}, "notes": ["Spin–orbit coupling is left out, which can move the gradients at and beside Ir. In our tests it moved some heavy elements' by next to nothing, and Bi's in Bi₂Se₃ by over half.", "Where the asymmetry is near 1, the signs and Vzz's axis say little."], "structure": {"cell": {"a": 9.753, "b": 5.489, "c": 7.534, "beta": 102.06}, "sites": [["Y", "8f", 0.1496, 0.1364, 0.1494], ["Ir", "8f", 0.1286, 0.3647, 0.5049], ["Si", "4e", 0, 0.6097, 0.25]], "relaxed_in": "r²SCAN", "starting_structure": "a calculated one from the Alexandria database"}, "values": {"sites": {"Ir": {"isomer_shift_mm_per_s": 1.3, "quadrupole_splitting_mm_per_s": 6.17, "Vzz_1e21_V_per_m2": 35.1, "asymmetry": 0.94, "Vzz_axis": "at 88° to its shortest bond (to Si)"}}}, "ground_state": {"method": "r²SCAN", "program": "dft", "energy_above_hull_meV_per_atom": 23, "magnetic_order": "none"}, "notes_on_the_results": {"notes": ["The parameters are for atoms at rest. Velocities are for the γ ray of 73 keV. The splitting has the sign of eQVzz, for the ground level's tabulated quadrupole moment Q of +751 mb (Stone, IAEA, INDC(NDS)-0833, 2021).", "By Löwdin's projections in the DFT code, Ir's d orbitals hold 8.15 electrons, and dxy + dx²−y² − (dxz + dyz)/2 − dz² is −0.17, with z along the axis of Vzz. These counts move charge from anions to cations, so they compare only between sites with like neighbours, and to about 0.03 electron. A positive imbalance makes Vzz more positive, but uneven p orbitals, which aren't counted, often outweigh it.", "The isomer shift is against Ir metal, from the density at the nucleus by a straight line that is fitted to the measured shifts of 7 sites. So few sites make the known error itself unsure, and five of them are complex ions, which we calculated in salts of our own choice."]}, "run_times": {"this_property": ["r²SCAN single point with electric field gradients (10 atoms, 2,250 k-points): 67 s on 16 vCPUs (Intel Xeon).", "r²SCAN single point with electric field gradients on a coarser k-mesh as a check (10 atoms, 1,008 k-points): 4.4 min on 4 vCPUs (Intel Xeon).", "r²SCAN single point (10 atoms, 480 k-points): 13 s on 16 vCPUs (AMD EPYC).", "Together these used 39 vCPU-minutes."]}}